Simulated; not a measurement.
{"formula": "Mg3Si2O5(OH)4", "space_group": "P31m", "property": "infrared spectrum", "method": {"name": "r²SCAN+rVV10, from the harmonic vibrations at Γ and the Born charges, with the response to a field in r²SCAN", "program": "dft", "known_error": "In our tests of r²SCAN on 200 measured infrared and Raman lines of 41 crystals, half of the frequencies were within 1.6% and nine in ten within 7%, soft ones worst, but no intensity was compared with a measurement."}, "notes": ["By symmetry, the optical modes are 11A1 + 17E, seen in both Raman and infrared spectra; and 6A2, seen in neither.", "Only a few kinds of bond are examined in naming a mode's motion, so it may also stretch others.", "The lines are at their harmonic, transverse frequencies. Stability away from Γ wasn't calculated. Intensities are areas, averaged over directions and for a mole of the formula as it's written. A relative one has the largest as 100, and is null where symmetry forbids the line. Brackets give the direction of the field that is absorbed. Only the main shares of the kinetic energy are given.", "Harmonic stretches of bonds to H lie several per cent above the real ones.", "The remaining notes are on the crystal's structure and ground state.", "The gap in r²SCAN+rVV10 is typically 20 to 30% too narrow, by our tests."], "caution": "Some of these results are doubtful; see the notes after them.", "values": {"infrared_active_lines": 28, "strongest_line_cm-1": 434, "its_intensity_km_per_mol": 2605, "total_intensity_km_per_mol": 10247, "highest_polar_longitudinal_frequency_cm-1": 3851, "lines": [{"frequency_cm-1": 111, "symmetry": "A1 (∥ c)", "relative_intensity": 0, "raman_active": true, "kinetic_energy": "O 100%"}, {"frequency_cm-1": 131, "symmetry": "E (⊥ c)", "relative_intensity": 0, "raman_active": true, "kinetic_energy": "O 50%, Si 26%, Mg 23%"}, {"frequency_cm-1": 209, "symmetry": "E (⊥ c)", "relative_intensity": 0, "raman_active": true, "kinetic_energy": "Mg 69%, O 22%"}, {"frequency_cm-1": 237, "symmetry": "A1 (∥ c)", "relative_intensity": 2, "raman_active": true, "kinetic_energy": "O 64%, Mg 17%, Si 16%"}, {"frequency_cm-1": 283, "symmetry": "E (⊥ c)", "relative_intensity": 0, "raman_active": true, "kinetic_energy": "O 81%"}, {"frequency_cm-1": 307, "symmetry": "E (⊥ c)", "relative_intensity": 6, "raman_active": true, "kinetic_energy": "O 95%"}, {"frequency_cm-1": 321, "symmetry": "E (⊥ c)", "relative_intensity": 2, "raman_active": true, "kinetic_energy": "O 65%, Mg 27%"}, {"frequency_cm-1": 336, "symmetry": "A2", "relative_intensity": null, "raman_active": false, "kinetic_energy": "Mg 53%, O 32%"}, {"frequency_cm-1": 353, "symmetry": "A1 (∥ c)", "relative_intensity": 0, "raman_active": true, "kinetic_energy": "O 49%, Mg 46%"}, {"frequency_cm-1": 372, "symmetry": "E (⊥ c)", "relative_intensity": 4, "raman_active": true, "kinetic_energy": "O 83%"}, {"frequency_cm-1": 386, "symmetry": "A2", "relative_intensity": null, "raman_active": false, "kinetic_energy": "O 52%, Si 46%"}, {"frequency_cm-1": 392, "symmetry": "A1 (∥ c)", "relative_intensity": 5, "raman_active": true, "kinetic_energy": "O 72%, Mg 23%", "motion": "shifts OH groups"}, {"frequency_cm-1": 421, "symmetry": "E (⊥ c)", "relative_intensity": 2, "raman_active": true, "kinetic_energy": "O 59%, Mg 19%"}, {"frequency_cm-1": 434, "symmetry": "E (⊥ c)", "relative_intensity": 100, "raman_active": true, "kinetic_energy": "O 55%, Mg 37%"}, {"frequency_cm-1": 445, "symmetry": "E (⊥ c)", "relative_intensity": 6, "raman_active": true, "kinetic_energy": "O 73%, Mg 23%", "motion": "shifts OH groups"}, {"frequency_cm-1": 469, "symmetry": "E (⊥ c)", "relative_intensity": 1, "raman_active": true, "kinetic_energy": "O 58%, Mg 38%"}, {"frequency_cm-1": 480, "symmetry": "A2", "relative_intensity": null, "raman_active": false, "kinetic_energy": "Mg 45%, O 45%"}, {"frequency_cm-1": 491, "symmetry": "A1 (∥ c)", "relative_intensity": 0, "raman_active": true, "kinetic_energy": "O 55%, Mg 40%", "motion": "shifts OH groups"}, {"frequency_cm-1": 504, "symmetry": "E (⊥ c)", "relative_intensity": 0, "raman_active": true, "kinetic_energy": "O 88%"}, {"frequency_cm-1": 542, "symmetry": "A1 (∥ c)", "relative_intensity": 27, "raman_active": true, "kinetic_energy": "O 58%, Mg 34%"}, {"frequency_cm-1": 612, "symmetry": "E (⊥ c)", "relative_intensity": 40, "raman_active": true, "kinetic_energy": "H 88%", "motion": "turns OH groups"}, {"frequency_cm-1": 628, "symmetry": "E (⊥ c)", "relative_intensity": 6, "raman_active": true, "kinetic_energy": "H 90%", "motion": "turns OH groups"}, {"frequency_cm-1": 690, "symmetry": "A1 (∥ c)", "relative_intensity": 0, "raman_active": true, "kinetic_energy": "O 56%, H 17%, Si 16%"}, {"frequency_cm-1": 712, "symmetry": "A1 (∥ c)", "relative_intensity": 0, "raman_active": true, "kinetic_energy": "H 74%, O 22%", "motion": "turns OH groups"}, {"frequency_cm-1": 720, "symmetry": "E (⊥ c)", "relative_intensity": 0, "raman_active": true, "kinetic_energy": "Si 45%, H 44%"}, {"frequency_cm-1": 768, "symmetry": "A2", "relative_intensity": null, "raman_active": false, "kinetic_energy": "H 89%", "motion": "turns OH groups"}, {"frequency_cm-1": 780, "symmetry": "E (⊥ c)", "relative_intensity": 0, "raman_active": true, "kinetic_energy": "H 48%, Si 41%"}, {"frequency_cm-1": 949, "symmetry": "E (⊥ c)", "relative_intensity": 100, "raman_active": true, "kinetic_energy": "O 75%, Si 25%", "motion": "stretches Si–O"}, {"frequency_cm-1": 976, "symmetry": "A2", "relative_intensity": null, "raman_active": false, "kinetic_energy": "O 79%, Si 18%", "motion": "stretches Si–O"}, {"frequency_cm-1": 1057, "symmetry": "A1 (∥ c)", "relative_intensity": 37, "raman_active": true, "kinetic_energy": "O 59%, Si 40%", "motion": "stretches Si–O"}, {"frequency_cm-1": 1058, "symmetry": "A2", "relative_intensity": null, "raman_active": false, "kinetic_energy": "O 81%, Si 19%", "motion": "stretches Si–O"}, {"frequency_cm-1": 3797, "symmetry": "E (⊥ c)", "relative_intensity": 2, "raman_active": true, "kinetic_energy": "H 94%", "motion": "stretches O–H"}, {"frequency_cm-1": 3815, "symmetry": "A1 (∥ c)", "relative_intensity": 49, "raman_active": true, "kinetic_energy": "H 94%", "motion": "stretches O–H"}, {"frequency_cm-1": 3850, "symmetry": "A1 (∥ c)", "relative_intensity": 0, "raman_active": true, "kinetic_energy": "H 94%", "motion": "stretches O–H"}]}, "structure": {"cell": {"a": 5.302, "c": 7.216}, "sites": [["Mg", "3c", 0.3316, 0, 0], ["H", "1a", 0, 0, 0.2891], ["H", "3c", 0.6527, 0, 0.7329], ["Si", "2b", "1/3", "2/3", 0.3837], ["O", "1a", 0, 0, 0.1562], ["O", "2b", "1/3", "2/3", 0.1629], ["O", "3c", 0.5076, 0, 0.4675], ["O", "3c", 0.6656, 0, 0.8657]], "relaxed_in": "r²SCAN+rVV10", "starting_structure": "a measured one from the Crystallography Open Database"}, "ground_state": {"method": "r²SCAN+rVV10", "program": "dft", "energy_above_hull_meV_per_atom": 0, "magnetic_order": "none"}, "notes_on_the_results": {"notes": ["The second strongest line, at 949 cm⁻¹, is 100% as strong as the strongest, so a small error could make them change places.", "The Born charges, as means over directions and each element's atoms, are 1.97 for Mg, 0.42 for H, 3.19 for Si and −1.55 for O. A line's dipole needn't follow from the mean Born charges, since their principal values run from 0.08 to 0.64 for H and from −2.78 to −1.00 for O."]}, "run_times": {"this_property": ["r²SCAN+rVV10 finite-difference Γ-point phonons with their ground state (18 atoms, 81 k-points): 65 s on 16 vCPUs (AMD EPYC).", "r²SCAN DFPT permittivity and Born charges with their ground state (18 atoms, 81 k-points, further k-points of its own for the field's response): 10 s on 16 vCPUs (AMD EPYC).", "Together these used 20 vCPU-minutes."]}}